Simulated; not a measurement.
{"film": "amorphous Ge₂As₃Se₅", "guest": "Ag", "charge": "+1", "method": "Plane-wave PAW DFT in our DFT code, at Γ, in fixed periodic cells with one added atom of the guest. Many starts were proposed by a learned potential, and r²SCAN found every structure here, with a cutoff of 330 eV, coarse grids and a held total spin. Energies are single points at those structures, with a free spin and the program's search for lower electronic states, in r²SCAN, r²SCAN+rVV10 and PBEsol at 570 eV, and in HSE06 and DD-PBE0 at 510 eV. (The cutoffs are smooth, and the program's warnings quote their upper ends, 10% higher.) Another method may prefer another site, spin or path than r²SCAN's. DD-PBE0 is PBE0 with 1/ε∞ of exact exchange, here 0.14. A full shell with a wide gap was tested for a magnetic state only in r²SCAN. There is no spin–orbit coupling, and no thermal or zero-point term. A cell's highest filled and lowest empty Kohn–Sham levels are given where they lie at the guest, shifted for its images, which can put them outside the gap.", "cells": "The film is modelled by 6 periodic cells, with no surface, which were chosen from 10 for a low energy and a wide gap. First a learned NEP potential quenched them from the melt at a median rate of about 0.5 K/ps under 0.3 GPa, and the learned PET-MAD-S 1.6 annealed those. r²SCAN, in an earlier build of our DFT code, then aged each by keeping whichever of over 100 local disturbances lowered it, and r²SCAN+rVV10 relaxed it to zero stress. This record uses 2 of them.", "check_against_measurements": "This film and charge haven't been checked. In the method's main check, which it missed, singly charged ions' barriers in SiO₂ and As₂Se₃ were about a quarter too low. Six looser comparisons were from 56% too low to 31% too high, and four disputed or doubtful measurements were missed by factors of 2 to 9.", "known_errors": "Cells' barriers scatter by a median 21% of their mean. A missed chain leaves a barrier too high, and a missed site too low. Searched twice as hard from another seed, 11 barriers under 2.8 eV moved by a mean of 7% (37% at worst). Higher ones are usually too high: 11 moved by a mean of 12% (39% at worst), mostly downwards. The RPA, at r²SCAN's structures, differed from 113 full shells' barriers by a mean of 4%, and VASP's r²SCAN from 14 barriers by 1%. In cells four times as large, 9 barriers at charge +1 moved by a mean of 1.4%, and 3 other saddles weren't found again. Real films have rarer and deeper traps, and other defects, than a few small cells do.", "film_alone": {"atoms_in_a_cell": {"As": 30, "Ge": 20, "Se": 50}, "density_g_per_cm3": 4.48, "r²SCAN_permittivity_at_Γ_as_a_median_of_three_cells": {"static": 9.21, "optical": 6.99}, "gap_at_Γ_eV": {"r²SCAN": 1.32, "r²SCAN+rVV10": 1.31, "PBEsol": 1.06, "HSE06": 1.78, "DD-PBE0": 1.85}, "flaws_summed_over_these_cells": {"As with 4 bonds": 1, "Ge with 3 bonds": 2, "Ge with 2 bonds": 2, "Se with 3 bonds": 3, "Se with 1 bonds": 2}}, "definitions": "A cell's barrier is the highest top on the lowest chain of hops found that takes the guest from its lowest site to a site at least 10 Å away, and counts from the lowest site. The search, in r²SCAN, pulled the guest from the low sites in many directions, ran elastic bands between some of them, converged the saddles that mattered, and relaxed to both sides of each. The other methods were run only at the first site and r²SCAN's one or two highest tops, so they can miss their own highest. It's that atom's own barrier, with no field and no other defect. The charge is the whole cell's, and the barrier has no correction for its images. The film's strain energy is that of its atoms as they stand, with the guest taken away, over the untouched film. Its lasting change compares the last site with the first, each emptied and relaxed. Two of the film's atoms count as bonded up to 0.33 Å over their covalent radii's sum, unless both are Si, Ge, B or P and they share two or more N, O or C neighbours. A bond is listed as broken or made only if their distance also changes by over 0.5 Å, and a metal's contacts with metals, Si or Ge aren't listed.", "this_charge's_mean_energy_over_the_stablest_at_mid-gap_eV": {"r²SCAN": 0.02, "HSE06": 0.0}, "mean_barrier_eV": {"r²SCAN": 0.55, "r²SCAN+rVV10": 0.56, "PBEsol": 0.52, "HSE06": 0.53, "DD-PBE0": 0.52}, "methods_spread_percent_of_r²SCAN's": 7, "methods_agree_on_the_cells'_order": false, "rates": {"about": "log₁₀ of the rate a second of such a move, from each method's mean barrier, with an assumed prefactor of 10¹³ a second, no field, and the film and the charge unchanged. An error of 0.2 eV is 1.5 powers of ten at 400 °C.", "100 °C": {"r²SCAN": 5.6, "r²SCAN+rVV10": 5.4, "PBEsol": 6.0, "HSE06": 5.8, "DD-PBE0": 6.0, "r²SCAN's_slowest_and_fastest_cells": [4.9, 6.2]}, "400 °C": {"r²SCAN": 8.9, "r²SCAN+rVV10": 8.8, "PBEsol": 9.1, "HSE06": 9.0, "DD-PBE0": 9.1, "r²SCAN's_slowest_and_fastest_cells": [8.5, 9.2]}}, "by_cell": {"cell 1": {"search": "147 pulls and 8 bands met 68 sites and 19 converged saddles, in 8,981 force calls, of which the last 3,728 gained little or nothing.", "barrier_eV": {"r²SCAN": 0.5, "r²SCAN+rVV10": 0.51, "PBEsol": 0.57, "HSE06": 0.46, "DD-PBE0": 0.47}, "r²SCAN": {"lowest_site": {"film's_bonds_changed": {"broken": {"As–Se": 1, "As–As": 1}, "made": {"As–Se": 2}}, "neighbours_Å": "Se 2.67, Se 2.69, Ge 2.72, Se 2.78", "guest's_Bader_charge_e": 0.34, "cell's_moment_μB": 0, "film's_strain_energy_eV": -0.1, "atoms_within_3.6_Å_of_the_guest_xyz": "Se 1.13 2.31 0.73; Se -1.13 0.78 -2.31; Ge -1.52 0.23 2.24; Se 2.05 -1.52 1.10; Se -2.42 -2.10 -0.76"}, "highest_top": {"distance_from_the_lowest_site_Å": 8.3, "film's_bonds_changed_since_then": "none", "neighbours_Å": "Se 2.74, Se 2.76, Se 2.88, Se 2.99", "guest's_Bader_charge_e": 0.45, "cell's_moment_μB": 0, "film's_strain_energy_eV": -0.05, "atoms_within_3.6_Å_of_the_guest_xyz": "Se 0.95 1.64 1.98; Se 0.52 -0.08 -2.71; Se -2.40 1.28 -0.96; Se 2.93 0.41 -0.42; Se -2.25 -2.26 1.07"}, "hops": [{"top_eV": 0.49, "neighbours_at_the_top_Å": "As 2.50, Se 2.62, Se 2.76, Se 2.99", "next_site_eV": -0.02, "neighbours_there_Å": "Se 2.58, Se 2.63, Se 2.75, Se 3.10", "guest_moves_Å": 5.1, "film's_largest_move_Å": 0.4}, {"top_eV": 0.5, "neighbours_at_the_top_Å": "Se 2.74, Se 2.76, Se 2.88, Se 2.99", "next_site_eV": 0.29, "neighbours_there_Å": "Se 2.71, Se 2.74, Se 2.79, Se 3.20", "guest_moves_Å": 7.0, "film's_largest_move_Å": 0.9, "lesser_sites_passed": 3}, {"top_eV": 0.43, "neighbours_at_the_top_Å": "Se 2.72, Se 2.87, As 2.99, As 3.20", "next_site_eV": 0.28, "neighbours_there_Å": "As 2.65, Se 2.67, Se 2.74, As 3.00, As 3.09", "guest_moves_Å": 2.0, "film's_largest_move_Å": 0.8}], "film's_bonds_changed_at_the_end": "none", "lasting_change_in_the_film_eV": 0.0}}, "cell 2": {"search": "58 pulls and 7 bands met 33 sites and 6 converged saddles, in 4,057 force calls, until nothing was left to try.", "barrier_eV": {"r²SCAN": 0.6, "r²SCAN+rVV10": 0.61, "PBEsol": 0.48, "HSE06": 0.6, "DD-PBE0": 0.58}, "r²SCAN": {"lowest_site": {"film's_bonds_changed": "none", "neighbours_Å": "As 2.57, Se 2.64, Se 2.80, Se 2.86", "guest's_Bader_charge_e": 0.33, "cell's_moment_μB": 0, "film's_strain_energy_eV": 0.15, "atoms_within_3.6_Å_of_the_guest_xyz": "As -1.03 -2.35 0.19; Se 2.60 0.46 -0.11; Se -1.89 1.93 0.73; Se -0.72 0.72 -2.67; Ge -2.03 2.44 -1.62"}, "highest_top": {"distance_from_the_lowest_site_Å": 4.1, "film's_bonds_changed_since_then": "none", "neighbours_Å": "Se 2.56, Se 2.59, As 2.70, Se 2.83", "guest's_Bader_charge_e": 0.36, "cell's_moment_μB": 0, "film's_strain_energy_eV": 0.29, "atoms_within_3.6_Å_of_the_guest_xyz": "Se 0.73 1.76 1.72; Se 1.96 -1.40 -0.94; As -2.52 -0.59 -0.76; Se -1.45 -2.35 0.60"}, "hops": [{"top_eV": 0.6, "neighbours_at_the_top_Å": "Se 2.56, Se 2.59, As 2.70, Se 2.83", "next_site_eV": 0.4, "neighbours_there_Å": "Se 2.62, Se 2.73, Se 2.74, Se 3.02, Se 3.10", "guest_moves_Å": 6.4, "film's_largest_move_Å": 0.4}, {"top_eV": 0.53, "neighbours_at_the_top_Å": "As 2.54, Se 2.63, Se 2.84, Se 2.92, Ge 3.23", "next_site_eV": 0.25, "neighbours_there_Å": "Se 2.62, As 2.71, Se 2.80, Se 2.82, Se 3.10", "guest_moves_Å": 4.6, "film's_largest_move_Å": 0.4, "lesser_sites_passed": 2}], "film's_bonds_changed_at_the_end": "none", "lasting_change_in_the_film_eV": 0.0}}}, "doubts": ["Some of these results are doubtful; see the notes after them."], "notes_on_the_results": {"doubts": ["At the lowest site in cell 1, the guest binds to or undoes a flaw of the cell's own (As with 4 bonds, Ge with 3 bonds, Se with 1 bonds), which may hold some of the charge, and may be rarer in a real film."]}, "run_times": ["further relaxations at one charge, in r²SCAN at the searches' cutoff, in our DFT code, 2 runs (101 atoms): 113 to 130 s each on one H100.", "a stretch of the search for hops, in r²SCAN at the searches' cutoff, in our DFT code, 2 runs (101 atoms): 496 to 1,063 s each on one H100.", "single points in r²SCAN, with the search for lower states, in our DFT code, 5 runs (100 to 101 atoms): 434 to 1,315 s each on 8 vCPUs (AMD EPYC 9755).", "single points in r²SCAN, then r²SCAN+rVV10, then PBEsol, with the search for lower states, in our DFT code, 6 runs (101 atoms): 531 to 749 s each on 8 vCPUs (AMD EPYC 9755).", "single points in HSE06, then DD-PBE0, with the search for lower states, in our DFT code, 6 runs (101 atoms): 46 to 60 s each on one H100.", "relaxations of the film with the guest taken out, in r²SCAN at the searches' cutoff, in our DFT code, 2 runs (100 atoms): 780 to 968 s each on 4 vCPUs (AMD EPYC 9755)."]}